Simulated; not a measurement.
{"formula": "Zr3Fe2Pd2As4", "space_group": "Pm", "property": "band gap", "method": {"name": "HSE06, without phonons or spin–orbit coupling", "program": "dft", "known_error": "In our tests HSE06 closed several narrow gaps, of up to 0.3 eV, and an optical one of 0.75 eV. A zero can also be false where the real crystal has a lower symmetry."}, "notes": ["The run keeps the crystal's symmetry, so it could miss a gap that needs orbitals or charges to order.", "The remaining notes are on the crystal's structure and ground state.", "r²SCAN puts the magnetic metals Cr, Fe and Co too low in energy beside many of their compounds, so one that has been made can seem unstable, most of all where that element is among its competing phases.", "r²SCAN can give a metal moments that are too large, or that the real one lacks, and can choose the wrong order."], "values": {"band_gap_eV": 0.0}, "structure": {"cell": {"a": 6.613, "b": 3.852, "c": 7.606, "beta": 88.63}, "sites": [["Zr", "1a", 0, 0, 0], ["Zr", "1a", 0.4942, 0, 0.8612], ["Zr", "1b", 0.5802, 0.5, 0.4962], ["Fe", "1a", 0.434, 0, 0.2178], ["Fe", "1b", 0.6535, 0.5, 0.1335], ["Pd", "1a", 0.8982, 0, 0.6165], ["Pd", "1b", 0.1971, 0.5, 0.7398], ["As", "1a", 0.2865, 0, 0.5281], ["As", "1a", 0.8013, 0, 0.3017], ["As", "1b", 0.2772, 0.5, 0.0788], ["As", "1b", 0.7866, 0.5, 0.8216]], "relaxed_in": "r²SCAN", "starting_structure": "a calculated one from the Open Quantum Materials Database"}, "ground_state": {"method": "r²SCAN", "program": "dft", "energy_above_hull_meV_per_atom": 59, "band_gap_eV": 0.0, "magnetic_order": "ferromagnetic"}, "notes_on_the_results": {"notes": ["Neither spin has a gap at the Fermi level in HSE06."]}, "run_times": {"this_property": ["HSE06 single point with band energies (11 atoms, 72 k-points, bands at 13 k-points, spin-polarised): 1.8 min on 16 vCPUs (AMD EPYC).", "HSE06 single point (11 atoms, 72 k-points, spin-polarised): 75 s on 16 vCPUs (AMD EPYC).", "Together these used 48 vCPU-minutes."]}}